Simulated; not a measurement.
{"formula": "C8H5MnO3", "space_group": "P2_1/c", "property": "effective masses", "method": {"name": "r²SCAN+rVV10 without spin–orbit coupling or phonons, as the bare bands' conductivity masses, averaged over each edge's carriers at 300 K", "program": "The DFT code and BoltzTraP2 26.3.1"}, "notes": ["A carrier's mass is the harmonic mean over directions.", "The distance to the next band is the least at one k-point, among the states within 0.1 eV of the edge.", "A density-of-states mass gives the effective density of states at 300 K, and can lie under the conductivity mass where a band isn't parabolic.", "Values are capped at 50 mₑ. A heavier mass is only rough, and the interpolation's noise can make it far too light.", "Coordinates of k are in the reciprocal axes of the conventional cell.", "The remaining notes are on the crystal's structure and ground state.", "In a crystal of molecules, the gap in r²SCAN+rVV10 was typically 35 to 45% narrower than by G₀W₀ in our tests."], "caution": "Some of these results are doubtful; see the notes after them.", "structure": {"cell": {"a": 10.563, "b": 6.785, "c": 11.801, "beta": 118.96}, "sites": [["Mn", "4e", 0.2348, 0.0051, 0.2064], ["H", "4e", 0.1479, 0.5984, 0.173], ["H", "4e", 0.1719, 0.7291, 0.4801], ["H", "4e", 0.3782, 0.7019, 0.3987], ["H", "4e", 0.4164, 0.5102, 0.5874], ["H", "4e", 0.4558, 0.055, 0.6551], ["C", "4e", 0.0741, 0.5178, 0.7173], ["C", "4e", 0.1625, 0.1923, 0.0868], ["C", "4e", 0.2356, 0.8083, 0.6841], ["C", "4e", 0.2477, 0.7157, 0.5822], ["C", "4e", 0.3069, 0.1783, 0.3337], ["C", "4e", 0.3566, 0.7521, 0.8036], ["C", "4e", 0.3775, 0.6009, 0.6388], ["C", "4e", 0.4446, 0.6242, 0.775], ["O", "4e", 0.0296, 0.0377, 0.7743], ["O", "4e", 0.1176, 0.1858, 0.5088], ["O", "4e", 0.3571, 0.2106, 0.9185]], "relaxed_in": "r²SCAN+rVV10", "starting_structure": "a measured one from the Crystallography Open Database"}, "values": {"electron_mass_mₑ": 9.3, "electron_masses_by_direction_mₑ": {"along b": 4.0, "along c": 19, "normal to the bc plane": 48}, "electron_density_of_states_mass_mₑ": 7.9, "effective_density_of_conduction_states_at_300_K_per_cm3": 5.6e+20, "conduction_bottom_at": "Γ", "distance_to_the_next_conduction_band_eV": 0.0, "hole_mass_mₑ": 19, "hole_masses_by_direction_mₑ": {"along b": 8.5, "at 5° from the normal to the bc plane": 24, "at 5° from c": "over 50"}, "hole_density_of_states_mass_mₑ": 14, "effective_density_of_valence_states_at_300_K_per_cm3": 1.3e+21, "valence_top_at": "Γ", "distance_to_the_next_valence_band_eV": 0.0}, "ground_state": {"method": "r²SCAN+rVV10", "program": "dft", "energy_above_hull_meV_per_atom": 308, "magnetic_order": "none"}, "notes_on_the_results": {"notes": ["Holes, whose edge lies at Γ: 8.52 mₑ along b, 24.5 at 5° from the normal to the bc plane and 380 at 5° from c, with a harmonic mean of 18.6. Their density-of-states mass, with all bands and valleys, is 13.9 mₑ. At the edge's own wavevector, the next band lies 0.05 eV lower. Among the states within 0.1 eV of the edge, that vertical distance falls to zero.", "HSE06 puts the conduction bottom at zone-boundary point k = (0.5, 0, 0), so the electrons' masses may differ from these.", "HSE06 puts the valence top at zone-boundary point k = (0.5, 0, 0), so the holes' masses may differ from these.", "A check of the slopes at some points suggests that the interpolation makes the electrons about 10% too heavy.", "A check of the slopes at some points suggests that the interpolation makes the holes about 10% too heavy.", "The remaining notes are on the crystal's structure and ground state.", "Its volume ends 6% smaller than in the measured structure from which it began. The calculation leaves out thermal and zero-point expansion."], "on_the_method": {"known_error": "We have no test on crystals of molecules or on bands as narrow as its electrons' and holes', whose masses depend strongly on the functional, and whose real carriers often hop as small polarons."}}, "run_times": {"this_property": ["r²SCAN+rVV10 single point with band energies, 5 runs (68 atoms, 18 k-points): from 19 s (bands at 15 k-points) to 4.1 min (bands at 320 k-points) on 16 vCPUs (Intel Xeon), summing to 8.8 min.", "BoltzTraP2, band interpolation and Boltzmann transport (68 atoms, 20 bands, 94 irreducible k-points): 4 s on 4 vCPUs (AMD EPYC).", "Together these used 2.4 vCPU-hours."]}}